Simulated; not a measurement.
{"formula": "C4H3BrN2O", "space_group": "P2_1/c", "property": "Bader charges", "method": {"name": "r²SCAN+rVV10, with Bader's analysis of the density", "program": "our DFT code", "known_error": "In our tests on over 100 crystals, our DFT code's and VASP's mean charges of an element differed by 0.01 e in the median, and by about 0.3 e at most, in perchlorates, where our DFT code's match a calculation with all the electrons."}, "notes": ["Sites are numbered by element in the order of the structure's list, and are given only where an element's atoms differ by 0.05 e or more.", "A Bader charge is not an oxidation state: in a salt it's usually smaller, and in an alloy it also counts how the atoms share the space.", "Our own script averages the atoms' charges, and gives any maximum of the density on a bond between two like atoms of a non-metal or metalloid to those atoms.", "The remaining notes are on the crystal's structure and ground state.", "In a crystal of molecules, the gap in r²SCAN+rVV10 was typically 35 to 45% narrower than by G₀W₀ in our tests."], "values": {"mean_charges_e": {"C": 0.76, "H": 0.28, "O": -1.25, "N": -1.31, "Br": 0.0}, "charges_of_unlike_sites_e": {"C1": -0.06, "C2": 1.91, "C3": 0.54, "C4": 0.65, "H1": 0.54, "H2": 0.18, "H3": 0.12, "N1": -1.34, "N2": -1.28}, "mean_basin_volumes_Å3": {"C": 8.0, "H": 4.5, "O": 18.3, "N": 13.4, "Br": 32.8}}, "structure": {"cell": {"a": 3.837, "b": 17.168, "c": 7.757, "beta": 105.06}, "sites": [["C", "4e", 0.0448, 0.0897, 0.2446], ["C", "4e", 0.1701, 0.2489, 0.2668], ["C", "4e", 0.1582, 0.6385, 0.3829], ["C", "4e", 0.3129, 0.1238, 0.3817], ["H", "4e", 0.2736, 0.7524, 0.4592], ["H", "4e", 0.3747, 0.6199, 0.4955], ["H", "4e", 0.4802, 0.088, 0.4869], ["O", "4e", 0.2144, 0.1801, 0.7737], ["N", "4e", 0.0965, 0.7152, 0.369], ["N", "4e", 0.3776, 0.1992, 0.3906], ["Br", "4e", 0.0451, 0.0182, 0.7603]], "relaxed_in": "r²SCAN+rVV10", "starting_structure": "a measured one from the Crystallography Open Database"}, "ground_state": {"method": "r²SCAN+rVV10", "program": "our DFT code", "energy_above_hull_meV_per_atom": 261, "magnetic_order": "none"}, "notes_on_the_results": {"notes": ["The remaining notes are on the crystal's structure and ground state.", "Its volume ends 6% smaller than in the measured structure from which it began. The calculation leaves out thermal and zero-point expansion."]}, "run_times": {"this_property": ["Our DFT code, r²SCAN+rVV10 single point with Bader charges (44 atoms, 100 k-points): 25 s on 16 vCPUs (Intel Xeon)."]}}